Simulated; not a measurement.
{"formula": "Fr2RuO2F4", "space_group": "C2/m", "property": "electric field gradients and quadrupole couplings", "method": {"name": "r²SCAN", "program": "dft", "known_error": "In our tests on 74 crystals, 83 quadrupole couplings of various elements lay typically 10% from the measured ones, and within 25% four times in five, though small ones can be far off."}, "notes": ["The gradients are for atoms at rest. Vzz is the tensor's principal value of largest size. A coupling is the size of eQVzz/h, for the isotope's tabulated quadrupole moment Q (Stone, IAEA, INDC(NDS)-0833, 2021).", "We haven't compared a gradient at Fr with measurement, so the known error doesn't cover it.", "The values leave out spin–orbit coupling.", "The remaining notes are on the crystal's structure and ground state.", "Nearly all the compounds of Fr from which the hull is built are copies of like elements' compounds, so a missing competing phase is likelier than usual.", "The gap in r²SCAN is typically 20 to 30% too narrow, by our tests."], "values": {"sites": {"Fr": {"Vzz_1e21_V_per_m2": -5.68, "asymmetry": 0.79}, "Ru": {"Vzz_1e21_V_per_m2": -12.5, "asymmetry": 0.03, "isotope": "101Ru", "quadrupole_coupling_size_MHz": 139, "highest_NQR_line_MHz": 41.8}, "O": {"Vzz_1e21_V_per_m2": -7.86, "asymmetry": 0.02, "Vzz_axis": "towards a neighbouring Ru", "isotope": "17O", "quadrupole_coupling_size_MHz": 4.86, "highest_NQR_line_MHz": 1.46}, "F": {"Vzz_1e21_V_per_m2": 16.0, "asymmetry": 0.13}}}, "structure": {"cell": {"a": 10.9, "b": 6.446, "c": 5.065, "beta": 89.89}, "sites": [["Fr", "4i", 0.3373, 0, 0.7036], ["Ru", "2a", 0, 0, 0], ["O", "4i", 0.1223, 0, 0.2127], ["F", "8j", 0.0806, 0.2225, 0.7938]], "relaxed_in": "r²SCAN", "starting_structure": "a guess, made by putting other elements into another crystal's structure, with its cell estimated from like compounds, by learned potentials and a fit to DFT's volumes"}, "ground_state": {"method": "r²SCAN", "program": "dft", "energy_above_hull_meV_per_atom": 0, "magnetic_order": "none"}, "notes_on_the_results": {"notes": ["By Löwdin's projections, O's p orbital along the axis of Vzz holds 1.66 electrons, and the two across it 1.48 each on average. These counts move charge from anions to cations, so they compare only between sites with like neighbours, and to about 0.03 electron. In our tests an imbalance of under 0.2 electron followed the gradient poorly."]}, "run_times": {"this_property": ["r²SCAN single point with electric field gradients (9 atoms, 216 k-points): 23 s on 4 vCPUs (Intel Xeon).", "r²SCAN single point (9 atoms, 216 k-points): 27 s on 4 vCPUs (Intel Xeon).", "Together these used 3.3 vCPU-minutes."]}}